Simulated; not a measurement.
{"material": "amorphous Be₀.₇Y₀.₃O₁.₁₅ on GaN", "family": "amorphous insulators on GaN and silicon carbide", "design": {"channel": "GaN", "host": "Be", "guest": "Y", "share": 0.3, "nitrogen": 0}, "what": "one periodic stack of amorphous Be₀.₇Y₀.₃O₁.₁₅ and GaN(0001), with two interfaces", "formula": "Be42Ga120Y18H18N120O78", "method": "Quenched from the melt with the learned potential PET-MAD, and partly relaxed in r²SCAN with the channel's inner planes held. The barriers use this stack's line-up, HSE06 edges for the channel, and dielectric-dependent PBE0 edges for the vibrating glass. The channel is two mirrored halves, whose backs are capped with hydrogen and face each other across a gap.", "check_against_measurements": {"summary": "Barriers for holes were compared with 18 photoemission values from three groups, mostly of simple oxides on GaN. A change of insulator within one group's values was 0.63 eV off, against 1.03 eV for predicting no change, but among the metal oxides alone it was hardly better than predicting no change. Barriers for electrons failed the same check (1.6 eV off, no better than no change), and oxynitrides, the interface's own dipole and the other properties are unchecked.", "properties": {"barrier for holes": {"bar": "missed, with an error in a change of 0.63 eV, where 0.5 was allowed and predicting no change gives 1.03", "least_change_taken_as_resolved": "0.65 eV"}}, "failed": {"barrier for electrons": "an error in a change of 1.63 eV, against a bar of 0.50 and 1.60 for predicting no change"}}, "known_limit": "Against 12 measured cases on GaN and SiC, ten of this method's conduction edges were within about 0.8 eV, as often high as low. MgO's was about 3 eV too low, and that of an oxide of Al and Ti 1.5 eV too high. So a change in the barrier for electrons between insulators was no better than predicting none.", "caveats": ["By our own rule, a cell is partly crystallised if its cations' strongest Bragg peak is over half a perfect crystal's. Glassy ones have 0.15 to 0.4 of it, and some lie between.", "The hybrid's gaps of these glasses can miss those of real films by about 2 eV either way. Silica's is 9.9 eV against a measured 8.9 (Afanas'ev and Stesmans, 2000), and MgO's barriers on GaN are 2.3 eV for holes and 0.1 for electrons, against a measured 1.2 and 2.8 (Supardan and colleagues, 2019)."], "quench_ps": 14.4, "partly_crystallised": false, "strongest_bragg_peak_of_the_cations": 0.162, "barriers_ev": {"electrons": 2.163, "holes": 1.623}, "r2scan_gap_at_one_k_point_ev": 2.432, "largest_force_left_ev_angstrom": 0.069, "structure_from_learned_potential": {"lattice_angstrom": [[9.567, 5.524, 0.0], [-9.567, 5.524, 0.0], [0.0, 0.0, 44.693]], "sites_fractional": [["Ga", 0.9987, 0.4976, 0.6284], ["Ga", 0.1684, 0.8341, 0.6306], ["Ga", 0.0097, 0.0074, 0.6288], ["Ga", 0.1695, 0.3413, 0.6252], ["Ga", 0.3374, 0.6711, 0.625], ["Ga", 0.3347, 0.1699, 0.6269], ["Ga", 0.5033, 0.5031, 0.6266], ["Ga", 0.6667, 0.8351, 0.6272], ["Ga", 0.501, 0.9981, 0.6289], ["Ga", 0.6649, 0.3349, 0.6258], ["Ga", 0.8356, 0.6698, 0.6277], ["Ga", 0.8416, 0.1715, 0.6278], ["N", 0.165, 0.6666, 0.6143], ["N", 0.3339, 0.0006, 0.6146], ["N", 0.1706, 0.1733, 0.6129], ["N", 0.3389, 0.5037, 0.6119], ["N", 0.5034, 0.8372, 0.6117], ["N", 0.4992, 0.3351, 0.6121], ["N", 0.6705, 0.6704, 0.6131], ["N", 0.839, 0.0025, 0.6146], ["N", 0.6698, 0.1663, 0.6144], ["N", 0.8345, 0.502, 0.6136], ["N", 0.0038, 0.8371, 0.6147], ["N", 0.0006, 0.3362, 0.6119], ["Ga", 0.1658, 0.6667, 0.5702], ["Ga", 0.3333, 0.9994, 0.5704], ["Ga", 0.1671, 0.1672, 0.5694], ["Ga", 0.3344, 0.5004, 0.5689], ["Ga", 0.5008, 0.8343, 0.569], ["Ga", 0.4995, 0.3335, 0.5691], ["Ga", 0.6673, 0.6673, 0.5696], ["Ga", 0.8343, 0.0004, 0.5703], ["Ga", 0.6669, 0.1657, 0.5702], ["Ga", 0.8339, 0.5004, 0.5698], ["Ga", 0.0009, 0.834, 0.5705], ["Ga", 0.9996, 0.3338, 0.569], ["N", 0.0, 0.5, 0.5554], ["N", 0.1667, 0.8333, 0.5554], ["N", 0.0, 0.0, 0.5554], ["N", 0.1667, 0.3333, 0.5554], ["N", 0.3333, 0.6667, 0.5554], ["N", 0.3333, 0.1667, 0.5554], ["N", 0.5, 0.5, 0.5554], ["N", 0.6667, 0.8333, 0.5554], ["N", 0.5, 0.0, 0.5554], ["N", 0.6667, 0.3333, 0.5554], ["N", 0.8333, 0.6667, 0.5554], ["N", 0.8333, 0.1667, 0.5554], ["Ga", 0.0, 0.5, 0.5116], ["Ga", 0.1667, 0.8333, 0.5116], ["Ga", 0.0, 0.0, 0.5116], ["Ga", 0.1667, 0.3333, 0.5116], ["Ga", 0.3333, 0.6667, 0.5116], ["Ga", 0.3333, 0.1667, 0.5116], ["Ga", 0.5, 0.5, 0.5116], ["Ga", 0.6667, 0.8333, 0.5116], ["Ga", 0.5, 0.0, 0.5116], ["Ga", 0.6667, 0.3333, 0.5116], ["Ga", 0.8333, 0.6667, 0.5116], ["Ga", 0.8333, 0.1667, 0.5116], ["N", 0.1667, 0.6667, 0.4972], ["N", 0.3333, 1.0, 0.4972], ["N", 0.1667, 0.1667, 0.4972], ["N", 0.3333, 0.5, 0.4972], ["N", 0.5, 0.8333, 0.4972], ["N", 0.5, 0.3333, 0.4972], ["N", 0.6667, 0.6667, 0.4972], ["N", 0.8333, 1.0, 0.4972], ["N", 0.6667, 0.1667, 0.4972], ["N", 0.8333, 0.5, 0.4972], ["N", 0.0, 0.8333, 0.4972], ["N", 1.0, 0.3333, 0.4972], ["Ga", 0.1667, 0.6667, 0.4534], ["Ga", 0.3333, 1.0, 0.4534], ["Ga", 0.1667, 0.1667, 0.4534], ["Ga", 0.3333, 0.5, 0.4534], ["Ga", 0.5, 0.8333, 0.4534], ["Ga", 0.5, 0.3333, 0.4534], ["Ga", 0.6667, 0.6667, 0.4534], ["Ga", 0.8333, 1.0, 0.4534], ["Ga", 0.6667, 0.1667, 0.4534], ["Ga", 0.8333, 0.5, 0.4534], ["Ga", 0.0, 0.8333, 0.4534], ["Ga", 1.0, 0.3333, 0.4534], ["N", 0.0, 0.5, 0.4391], ["N", 0.1667, 0.8333, 0.4391], ["N", 0.0, 0.0, 0.4391], ["N", 0.1667, 0.3333, 0.4391], ["N", 0.3333, 0.6667, 0.4391], ["N", 0.3333, 0.1667, 0.4391], ["N", 0.5, 0.5, 0.4391], ["N", 0.6667, 0.8333, 0.4391], ["N", 0.5, 0.0, 0.4391], ["N", 0.6667, 0.3333, 0.4391], ["N", 0.8333, 0.6667, 0.4391], ["N", 0.8333, 0.1667, 0.4391], ["Ga", 0.0, 0.5, 0.3953], ["Ga", 0.1667, 0.8333, 0.3953], ["Ga", 0.0, 0.0, 0.3953], ["Ga", 0.1667, 0.3333, 0.3953], ["Ga", 0.3333, 0.6667, 0.3953], ["Ga", 0.3333, 0.1667, 0.3953], ["Ga", 0.5, 0.5, 0.3953], ["Ga", 0.6667, 0.8333, 0.3953], ["Ga", 0.5, 0.0, 0.3953], ["Ga", 0.6667, 0.3333, 0.3953], ["Ga", 0.8333, 0.6667, 0.3953], ["Ga", 0.8333, 0.1667, 0.3953], ["N", 0.1667, 0.6667, 0.381], ["N", 0.3333, 1.0, 0.381], ["N", 0.1667, 0.1667, 0.381], ["N", 0.3333, 0.5, 0.381], ["N", 0.5, 0.8333, 0.381], ["N", 0.5, 0.3333, 0.381], ["N", 0.6667, 0.6667, 0.381], ["N", 0.8333, 1.0, 0.381], ["N", 0.6667, 0.1667, 0.381], ["N", 0.8333, 0.5, 0.381], ["N", 0.0, 0.8333, 0.381], ["N", 1.0, 0.3333, 0.381], ["H", 0.3333, 1.0, 0.3582], ["H", 0.1667, 0.1667, 0.3582], ["H", 0.3333, 0.5, 0.3582], ["H", 0.5, 0.8333, 0.3582], ["H", 0.6667, 0.6667, 0.3582], ["H", 0.6667, 0.1667, 0.3582], ["H", 0.8333, 0.5, 0.3582], ["H", 0.0, 0.8333, 0.3582], ["H", 1.0, 0.3333, 0.3582], ["Ga", 0.0055, 0.4919, 0.0023], ["Ga", 0.17, 0.8265, 0.9984], ["Ga", 0.9953, 0.988, 0.0002], ["Ga", 0.1663, 0.3254, 0.0025], ["Ga", 0.3344, 0.6594, 0.0015], ["Ga", 0.3343, 0.165, 0.002], ["Ga", 0.5036, 0.497, 0.9998], ["Ga", 0.6641, 0.8286, 0.9982], ["Ga", 0.4992, 0.9937, 0.0007], ["Ga", 0.6632, 0.3241, 0.0002], ["Ga", 0.8291, 0.6608, 0.9986], ["Ga", 0.8322, 0.1592, 0.001], ["N", 0.1691, 0.663, 0.0153], ["N", 0.3315, 0.9959, 0.014], ["N", 0.1627, 0.1565, 0.0147], ["N", 0.3343, 0.493, 0.0145], ["N", 0.5001, 0.8283, 0.0153], ["N", 0.5009, 0.3318, 0.0153], ["N", 0.6683, 0.6644, 0.0144], ["N", 0.8308, 0.9911, 0.0144], ["N", 0.6654, 0.1599, 0.015], ["N", 0.8341, 0.4944, 0.0124], ["N", 0.0011, 0.8227, 0.013], ["N", 0.9996, 0.3242, 0.0159], ["Ga", 0.1676, 0.6672, 0.0584], ["Ga", 0.333, 0.9989, 0.0579], ["Ga", 0.1658, 0.1649, 0.0584], ["Ga", 0.3342, 0.4996, 0.0583], ["Ga", 0.5009, 0.833, 0.0582], ["Ga", 0.5005, 0.3339, 0.0585], ["Ga", 0.6672, 0.6671, 0.0578], ["Ga", 0.8324, 0.9982, 0.0579], ["Ga", 0.6664, 0.1657, 0.0583], ["Ga", 0.8331, 0.4996, 0.0574], ["Ga", 0.0004, 0.8315, 0.0574], ["Ga", 0.9996, 0.3319, 0.059], ["N", 0.0, 0.5, 0.0724], ["N", 0.1667, 0.8333, 0.0724], ["N", 0.0, 0.0, 0.0724], ["N", 0.1667, 0.3333, 0.0724], ["N", 0.3333, 0.6667, 0.0724], ["N", 0.3333, 0.1667, 0.0724], ["N", 0.5, 0.5, 0.0724], ["N", 0.6667, 0.8333, 0.0724], ["N", 0.5, 0.0, 0.0724], ["N", 0.6667, 0.3333, 0.0724], ["N", 0.8333, 0.6667, 0.0724], ["N", 0.8333, 0.1667, 0.0724], ["Ga", 0.0, 0.5, 0.1162], ["Ga", 0.1667, 0.8333, 0.1162], ["Ga", 0.0, 0.0, 0.1162], ["Ga", 0.1667, 0.3333, 0.1162], ["Ga", 0.3333, 0.6667, 0.1162], ["Ga", 0.3333, 0.1667, 0.1162], ["Ga", 0.5, 0.5, 0.1162], ["Ga", 0.6667, 0.8333, 0.1162], ["Ga", 0.5, 0.0, 0.1162], ["Ga", 0.6667, 0.3333, 0.1162], ["Ga", 0.8333, 0.6667, 0.1162], ["Ga", 0.8333, 0.1667, 0.1162], ["N", 0.1667, 0.6667, 0.1305], ["N", 0.3333, 1.0, 0.1305], ["N", 0.1667, 0.1667, 0.1305], ["N", 0.3333, 0.5, 0.1305], ["N", 0.5, 0.8333, 0.1305], ["N", 0.5, 0.3333, 0.1305], ["N", 0.6667, 0.6667, 0.1305], ["N", 0.8333, 1.0, 0.1305], ["N", 0.6667, 0.1667, 0.1305], ["N", 0.8333, 0.5, 0.1305], ["N", 0.0, 0.8333, 0.1305], ["N", 1.0, 0.3333, 0.1305], ["Ga", 0.1667, 0.6667, 0.1743], ["Ga", 0.3333, 1.0, 0.1743], ["Ga", 0.1667, 0.1667, 0.1743], ["Ga", 0.3333, 0.5, 0.1743], ["Ga", 0.5, 0.8333, 0.1743], ["Ga", 0.5, 0.3333, 0.1743], ["Ga", 0.6667, 0.6667, 0.1743], ["Ga", 0.8333, 1.0, 0.1743], ["Ga", 0.6667, 0.1667, 0.1743], ["Ga", 0.8333, 0.5, 0.1743], ["Ga", 0.0, 0.8333, 0.1743], ["Ga", 1.0, 0.3333, 0.1743], ["N", 0.0, 0.5, 0.1887], ["N", 0.1667, 0.8333, 0.1887], ["N", 0.0, 0.0, 0.1887], ["N", 0.1667, 0.3333, 0.1887], ["N", 0.3333, 0.6667, 0.1887], ["N", 0.3333, 0.1667, 0.1887], ["N", 0.5, 0.5, 0.1887], ["N", 0.6667, 0.8333, 0.1887], ["N", 0.5, 0.0, 0.1887], ["N", 0.6667, 0.3333, 0.1887], ["N", 0.8333, 0.6667, 0.1887], ["N", 0.8333, 0.1667, 0.1887], ["Ga", 0.0, 0.5, 0.2324], ["Ga", 0.1667, 0.8333, 0.2324], ["Ga", 0.0, 0.0, 0.2324], ["Ga", 0.1667, 0.3333, 0.2324], ["Ga", 0.3333, 0.6667, 0.2324], ["Ga", 0.3333, 0.1667, 0.2324], ["Ga", 0.5, 0.5, 0.2324], ["Ga", 0.6667, 0.8333, 0.2324], ["Ga", 0.5, 0.0, 0.2324], ["Ga", 0.6667, 0.3333, 0.2324], ["Ga", 0.8333, 0.6667, 0.2324], ["Ga", 0.8333, 0.1667, 0.2324], ["N", 0.1667, 0.6667, 0.2468], ["N", 0.3333, 1.0, 0.2468], ["N", 0.1667, 0.1667, 0.2468], ["N", 0.3333, 0.5, 0.2468], ["N", 0.5, 0.8333, 0.2468], ["N", 0.5, 0.3333, 0.2468], ["N", 0.6667, 0.6667, 0.2468], ["N", 0.8333, 1.0, 0.2468], ["N", 0.6667, 0.1667, 0.2468], ["N", 0.8333, 0.5, 0.2468], ["N", 0.0, 0.8333, 0.2468], ["N", 1.0, 0.3333, 0.2468], ["H", 0.3333, 1.0, 0.2696], ["H", 0.1667, 0.1667, 0.2696], ["H", 0.3333, 0.5, 0.2696], ["H", 0.5, 0.8333, 0.2696], ["H", 0.6667, 0.6667, 0.2696], ["H", 0.6667, 0.1667, 0.2696], ["H", 0.8333, 0.5, 0.2696], ["H", 0.0, 0.8333, 0.2696], ["H", 1.0, 0.3333, 0.2696], ["Y", 0.6541, 0.1232, 0.9306], ["Be", 0.2481, 0.1564, 0.7392], ["O", 0.5215, 0.617, 0.8577], ["Y", 0.9895, 0.6432, 0.6971], ["O", 0.636, 0.5931, 0.7152], ["O", 0.6568, 0.8449, 0.6683], ["Be", 0.82, 0.2609, 0.84], ["Be", 0.5713, 0.9461, 0.731], ["O", 0.2668, 0.8338, 0.8714], ["O", 0.3537, 0.6731, 0.9597], ["O", 0.0625, 0.3689, 0.914], ["O", 0.4719, 0.9626, 0.9597], ["O", 0.8263, 0.8653, 0.7321], ["Y", 0.3257, 0.6333, 0.7474], ["Be", 0.0527, 0.4782, 0.806], ["Y", 0.2393, 0.9898, 0.9131], ["Be", 0.0292, 0.3574, 0.6815], ["Y", 0.9709, 0.122, 0.9304], ["O", 0.5, 0.656, 0.9131], ["O", 0.169, 0.317, 0.9601], ["O", 0.0204, 0.6159, 0.8871], ["Be", 0.9052, 0.308, 0.8997], ["Be", 0.5451, 0.167, 0.8271], ["O", 0.7411, 0.9474, 0.7876], ["O", 0.9787, 0.9642, 0.9595], ["O", 0.1211, 0.3907, 0.8165], ["O", 0.0627, 0.3712, 0.7176], ["O", 0.9486, 0.3582, 0.8649], ["O", 0.4442, 0.7167, 0.7879], ["Y", 0.1975, 0.0031, 0.792], ["O", 0.137, 0.2739, 0.865], ["O", 0.7285, 0.7123, 0.7737], ["Y", 0.7363, 0.2392, 0.6966], ["O", 0.4019, 0.3725, 0.8814], ["Be", 0.253, 0.2488, 0.9449], ["O", 0.0722, 0.5253, 0.7694], ["Be", 0.8952, 0.4671, 0.8781], ["O", 0.3649, 0.6746, 0.6654], ["O", 0.5387, 0.3065, 0.8276], ["O", 0.7144, 0.0598, 0.7208], ["Be", 0.5015, 0.8187, 0.6791], ["O", 0.0877, 0.87, 0.8343], ["Be", 0.6593, 0.5698, 0.9399], ["O", 0.2542, 0.0214, 0.7406], ["Be", 0.4843, 0.2295, 0.9454], ["O", 0.5186, 0.5215, 0.9585], ["O", 0.8472, 0.3991, 0.7322], ["Y", 0.5139, 0.9331, 0.7998], ["Be", 0.648, 0.8255, 0.923], ["O", 0.6606, 0.184, 0.8526], ["Y", 0.8572, 0.7117, 0.8781], ["O", 0.5127, 0.1807, 0.7109], ["O", 0.1884, 0.1679, 0.916], ["O", 0.6223, 0.1636, 0.7945], ["Be", 0.753, 0.6988, 0.7366], ["O", 0.5924, 0.9187, 0.9058], ["Y", 0.4244, 0.7546, 0.8786], ["Be", 0.8878, 0.5268, 0.8273], ["Be", 0.1866, 0.148, 0.6839], ["Be", 0.491, 0.5335, 0.7003], ["O", 0.6606, 0.5486, 0.9047], ["O", 0.0415, 0.0456, 0.6696], ["Be", 0.2584, 0.9551, 0.851], ["O", 0.6248, 0.2868, 0.9606], ["O", 0.8627, 0.3808, 0.8121], ["Be", 0.3461, 0.8115, 0.9557], ["Be", 0.3522, 0.3798, 0.7754], ["O", 0.3787, 0.0205, 0.8212], ["Be", 0.1052, 0.6782, 0.7605], ["Be", 0.2048, 0.3598, 0.7251], ["Be", 0.7855, 0.4747, 0.7496], ["O", 0.0015, 0.012, 0.8021], ["O", 0.568, 0.8677, 0.8412], ["O", 0.4886, 0.9622, 0.6694], ["Be", 0.8384, 0.6674, 0.778], ["O", 0.7996, 0.5012, 0.8572], ["Be", 0.5152, 0.5465, 0.891], ["Y", 0.3199, 0.4432, 0.8406], ["Be", 0.9703, 0.9087, 0.8282], ["Be", 0.4858, 0.6517, 0.9483], ["Be", 0.7798, 0.8694, 0.7642], ["Be", 0.4847, 0.2346, 0.6814], ["Be", 0.6796, 0.5924, 0.6819], ["O", 0.882, 0.1984, 0.6697], ["O", 0.8296, 0.8466, 0.845], ["O", 0.2596, 0.0824, 0.8698], ["O", 0.0449, 0.4881, 0.9624], ["Be", 0.9024, 0.838, 0.9365], ["O", 0.6688, 0.4002, 0.7747], ["Y", 0.9833, 0.6092, 0.9338], ["O", 0.6293, 0.3137, 0.666], ["O", 0.5301, 0.5133, 0.6676], ["Y", 0.6131, 0.7142, 0.8142], ["O", 0.83, 0.1522, 0.9605], ["O", 0.8814, 0.1462, 0.8307], ["Be", 0.7287, 0.3177, 0.7944], ["O", 0.6318, 0.7968, 0.958], ["O", 0.4749, 0.808, 0.7145], ["Y", 0.5916, 0.333, 0.8774], ["O", 0.1717, 0.7095, 0.7285], ["O", 0.1703, 0.3894, 0.6648], ["O", 0.3458, 0.505, 0.708], ["Y", 0.4922, 0.1718, 0.7575], ["O", 0.3415, 0.1931, 0.9604], ["O", 0.8153, 0.3804, 0.9085], ["O", 0.8818, 0.6444, 0.8078], ["O", 0.197, 0.8036, 0.9564], ["Be", 0.1125, 0.4055, 0.8803], ["O", 0.1953, 0.2139, 0.7153], ["Y", 0.7548, 0.9864, 0.868], ["Be", 0.8789, 0.0467, 0.8049], ["O", 0.332, 0.1759, 0.6692], ["O", 0.4679, 0.47, 0.7996], ["Be", 0.2935, 0.5264, 0.6778], ["O", 0.1553, 0.8163, 0.672], ["O", 0.1312, 0.7893, 0.783], ["O", 0.329, 0.2298, 0.7699], ["O", 0.8145, 0.6569, 0.9554], ["O", 0.8073, 0.8715, 0.9112], ["O", 0.4791, 0.1656, 0.9144], ["Be", 0.5608, 0.4022, 0.802], ["Be", 0.9982, 0.422, 0.7417], ["Be", 0.1097, 0.4128, 0.9459], ["O", 0.0686, 0.6094, 0.8295], ["Y", 0.8392, 0.9909, 0.6943], ["Y", 0.3285, 0.917, 0.7065], ["O", 0.8312, 0.1471, 0.9011], ["O", 0.0079, 0.8179, 0.9153], ["O", 0.8267, 0.6581, 0.6696], ["Be", 0.053, 0.7306, 0.8137], ["O", 0.8654, 0.635, 0.7444], ["O", 0.4691, 0.9642, 0.7525], ["Be", 0.0344, 0.2729, 0.839], ["Be", 0.1429, 0.6567, 0.8631], ["Be", 0.2499, 0.2214, 0.8822], ["O", 0.2269, 0.5592, 0.8695], ["O", 0.976, 0.4698, 0.6705], ["O", 0.2633, 0.4179, 0.7578]]}, "structure_after_r2scan": {"lattice_angstrom": [[9.567, 5.524, 0.0], [-9.567, 5.524, 0.0], [0.0, 0.0, 44.693]], "sites_fractional": [["Ga", 0.9978, 0.4997, 0.6282], ["Ga", 0.1675, 0.8353, 0.6304], ["Ga", 0.0086, 0.0087, 0.629], ["Ga", 0.1685, 0.3433, 0.6254], ["Ga", 0.3368, 0.6728, 0.625], ["Ga", 0.3335, 0.1713, 0.627], ["Ga", 0.5025, 0.5046, 0.6267], ["Ga", 0.6657, 0.8369, 0.6274], ["Ga", 0.4997, 0.9995, 0.6289], ["Ga", 0.6639, 0.336, 0.6256], ["Ga", 0.8343, 0.671, 0.6276], ["Ga", 0.8408, 0.1737, 0.6278], ["N", 0.1647, 0.6683, 0.6141], ["N", 0.3328, 0.0023, 0.6145], ["N", 0.1696, 0.175, 0.6131], ["N", 0.3383, 0.5054, 0.612], ["N", 0.5028, 0.8388, 0.6117], ["N", 0.498, 0.3366, 0.6122], ["N", 0.6695, 0.6721, 0.6131], ["N", 0.8382, 0.0043, 0.6147], ["N", 0.669, 0.1676, 0.6143], ["N", 0.8335, 0.5035, 0.6134], ["N", 0.0029, 0.8385, 0.6147], ["N", 0.0001, 0.3381, 0.6118], ["Ga", 0.1658, 0.667, 0.5702], ["Ga", 0.3332, 0.9996, 0.5704], ["Ga", 0.167, 0.1676, 0.5696], ["Ga", 0.3344, 0.5006, 0.569], ["Ga", 0.5008, 0.8345, 0.5691], ["Ga", 0.4992, 0.3337, 0.5691], ["Ga", 0.6672, 0.6676, 0.5697], ["Ga", 0.8343, 0.0006, 0.5704], ["Ga", 0.6668, 0.1658, 0.5702], ["Ga", 0.8338, 0.5007, 0.5697], ["Ga", 0.0008, 0.8343, 0.5705], ["Ga", 0.9996, 0.334, 0.569], ["N", 0.0, 0.5, 0.5554], ["N", 0.1667, 0.8333, 0.5554], ["N", 0.0, 0.0, 0.5554], ["N", 0.1667, 0.3333, 0.5554], ["N", 0.3333, 0.6667, 0.5554], ["N", 0.3333, 0.1667, 0.5554], ["N", 0.5, 0.5, 0.5554], ["N", 0.6667, 0.8333, 0.5554], ["N", 0.5, 0.0, 0.5554], ["N", 0.6667, 0.3333, 0.5554], ["N", 0.8333, 0.6667, 0.5554], ["N", 0.8333, 0.1667, 0.5554], ["Ga", 0.0, 0.5, 0.5116], ["Ga", 0.1667, 0.8333, 0.5116], ["Ga", 0.0, 0.0, 0.5116], ["Ga", 0.1667, 0.3333, 0.5116], ["Ga", 0.3333, 0.6667, 0.5116], ["Ga", 0.3333, 0.1667, 0.5116], ["Ga", 0.5, 0.5, 0.5116], ["Ga", 0.6667, 0.8333, 0.5116], ["Ga", 0.5, 0.0, 0.5116], ["Ga", 0.6667, 0.3333, 0.5116], ["Ga", 0.8333, 0.6667, 0.5116], ["Ga", 0.8333, 0.1667, 0.5116], ["N", 0.1667, 0.6667, 0.4972], ["N", 0.3333, 1.0, 0.4972], ["N", 0.1667, 0.1667, 0.4972], ["N", 0.3333, 0.5, 0.4972], ["N", 0.5, 0.8333, 0.4972], ["N", 0.5, 0.3333, 0.4972], ["N", 0.6667, 0.6667, 0.4972], ["N", 0.8333, 1.0, 0.4972], ["N", 0.6667, 0.1667, 0.4972], ["N", 0.8333, 0.5, 0.4972], ["N", 0.0, 0.8333, 0.4972], ["N", 1.0, 0.3333, 0.4972], ["Ga", 0.1667, 0.6667, 0.4534], ["Ga", 0.3333, 1.0, 0.4534], ["Ga", 0.1667, 0.1667, 0.4534], ["Ga", 0.3333, 0.5, 0.4534], ["Ga", 0.5, 0.8333, 0.4534], ["Ga", 0.5, 0.3333, 0.4534], ["Ga", 0.6667, 0.6667, 0.4534], ["Ga", 0.8333, 1.0, 0.4534], ["Ga", 0.6667, 0.1667, 0.4534], ["Ga", 0.8333, 0.5, 0.4534], ["Ga", 0.0, 0.8333, 0.4534], ["Ga", 1.0, 0.3333, 0.4534], ["N", 0.0, 0.5, 0.4391], ["N", 0.1667, 0.8333, 0.4391], ["N", 0.0, 0.0, 0.4391], ["N", 0.1667, 0.3333, 0.4391], ["N", 0.3333, 0.6667, 0.4391], ["N", 0.3333, 0.1667, 0.4391], ["N", 0.5, 0.5, 0.4391], ["N", 0.6667, 0.8333, 0.4391], ["N", 0.5, 0.0, 0.4391], ["N", 0.6667, 0.3333, 0.4391], ["N", 0.8333, 0.6667, 0.4391], ["N", 0.8333, 0.1667, 0.4391], ["Ga", 0.0, 0.5, 0.3953], ["Ga", 0.1667, 0.8333, 0.3953], ["Ga", 0.0, 0.0, 0.3953], ["Ga", 0.1667, 0.3333, 0.3953], ["Ga", 0.3333, 0.6667, 0.3953], ["Ga", 0.3333, 0.1667, 0.3953], ["Ga", 0.5, 0.5, 0.3953], ["Ga", 0.6667, 0.8333, 0.3953], ["Ga", 0.5, 0.0, 0.3953], ["Ga", 0.6667, 0.3333, 0.3953], ["Ga", 0.8333, 0.6667, 0.3953], ["Ga", 0.8333, 0.1667, 0.3953], ["N", 0.1667, 0.6667, 0.381], ["N", 0.3333, 1.0, 0.381], ["N", 0.1667, 0.1667, 0.381], ["N", 0.3333, 0.5, 0.381], ["N", 0.5, 0.8333, 0.381], ["N", 0.5, 0.3333, 0.381], ["N", 0.6667, 0.6667, 0.381], ["N", 0.8333, 1.0, 0.381], ["N", 0.6667, 0.1667, 0.381], ["N", 0.8333, 0.5, 0.381], ["N", 0.0, 0.8333, 0.381], ["N", 1.0, 0.3333, 0.381], ["H", 0.3333, 1.0, 0.3582], ["H", 0.1667, 0.1667, 0.3582], ["H", 0.3333, 0.5, 0.3582], ["H", 0.5, 0.8333, 0.3582], ["H", 0.6667, 0.6667, 0.3582], ["H", 0.6667, 0.1667, 0.3582], ["H", 0.8333, 0.5, 0.3582], ["H", 0.0, 0.8333, 0.3582], ["H", 1.0, 0.3333, 0.3582], ["Ga", 0.0039, 0.4945, 0.0023], ["Ga", 0.1688, 0.8292, 0.9984], ["Ga", 0.9938, 0.9906, 0.9998], ["Ga", 0.1648, 0.328, 0.0022], ["Ga", 0.3329, 0.6618, 0.0014], ["Ga", 0.3329, 0.1679, 0.0018], ["Ga", 0.5019, 0.4996, 0.9995], ["Ga", 0.6627, 0.8307, 0.9981], ["Ga", 0.4979, 0.9958, 0.0006], ["Ga", 0.6615, 0.3261, 0.0003], ["Ga", 0.8264, 0.6611, 0.9985], ["Ga", 0.8308, 0.1617, 0.001], ["N", 0.1682, 0.6657, 0.0153], ["N", 0.3304, 0.9987, 0.014], ["N", 0.1613, 0.159, 0.0145], ["N", 0.3329, 0.4953, 0.0144], ["N", 0.4989, 0.8303, 0.0152], ["N", 0.4995, 0.3344, 0.0153], ["N", 0.6667, 0.6664, 0.0143], ["N", 0.8297, 0.9934, 0.0143], ["N", 0.6639, 0.1616, 0.015], ["N", 0.8326, 0.4956, 0.0128], ["N", 0.9992, 0.825, 0.0126], ["N", 0.9988, 0.3268, 0.0158], ["Ga", 0.1675, 0.6675, 0.0584], ["Ga", 0.3328, 0.9994, 0.0579], ["Ga", 0.1655, 0.1652, 0.0582], ["Ga", 0.334, 0.4999, 0.0582], ["Ga", 0.5008, 0.8334, 0.0582], ["Ga", 0.5003, 0.3343, 0.0584], ["Ga", 0.6669, 0.6673, 0.0577], ["Ga", 0.8322, 0.9984, 0.0577], ["Ga", 0.6661, 0.1658, 0.0582], ["Ga", 0.8329, 0.4998, 0.0574], ["Ga", 0.0, 0.8318, 0.0572], ["Ga", 0.9996, 0.3322, 0.0589], ["N", 0.0, 0.5, 0.0724], ["N", 0.1667, 0.8333, 0.0724], ["N", 0.0, 0.0, 0.0724], ["N", 0.1667, 0.3333, 0.0724], ["N", 0.3333, 0.6667, 0.0724], ["N", 0.3333, 0.1667, 0.0724], ["N", 0.5, 0.5, 0.0724], ["N", 0.6667, 0.8333, 0.0724], ["N", 0.5, 0.0, 0.0724], ["N", 0.6667, 0.3333, 0.0724], ["N", 0.8333, 0.6667, 0.0724], ["N", 0.8333, 0.1667, 0.0724], ["Ga", 0.0, 0.5, 0.1162], ["Ga", 0.1667, 0.8333, 0.1162], ["Ga", 0.0, 0.0, 0.1162], ["Ga", 0.1667, 0.3333, 0.1162], ["Ga", 0.3333, 0.6667, 0.1162], ["Ga", 0.3333, 0.1667, 0.1162], ["Ga", 0.5, 0.5, 0.1162], ["Ga", 0.6667, 0.8333, 0.1162], ["Ga", 0.5, 0.0, 0.1162], ["Ga", 0.6667, 0.3333, 0.1162], ["Ga", 0.8333, 0.6667, 0.1162], ["Ga", 0.8333, 0.1667, 0.1162], ["N", 0.1667, 0.6667, 0.1305], ["N", 0.3333, 1.0, 0.1305], ["N", 0.1667, 0.1667, 0.1305], ["N", 0.3333, 0.5, 0.1305], ["N", 0.5, 0.8333, 0.1305], ["N", 0.5, 0.3333, 0.1305], ["N", 0.6667, 0.6667, 0.1305], ["N", 0.8333, 1.0, 0.1305], ["N", 0.6667, 0.1667, 0.1305], ["N", 0.8333, 0.5, 0.1305], ["N", 0.0, 0.8333, 0.1305], ["N", 1.0, 0.3333, 0.1305], ["Ga", 0.1667, 0.6667, 0.1743], ["Ga", 0.3333, 1.0, 0.1743], ["Ga", 0.1667, 0.1667, 0.1743], ["Ga", 0.3333, 0.5, 0.1743], ["Ga", 0.5, 0.8333, 0.1743], ["Ga", 0.5, 0.3333, 0.1743], ["Ga", 0.6667, 0.6667, 0.1743], ["Ga", 0.8333, 1.0, 0.1743], ["Ga", 0.6667, 0.1667, 0.1743], ["Ga", 0.8333, 0.5, 0.1743], ["Ga", 0.0, 0.8333, 0.1743], ["Ga", 1.0, 0.3333, 0.1743], ["N", 0.0, 0.5, 0.1887], ["N", 0.1667, 0.8333, 0.1887], ["N", 0.0, 0.0, 0.1887], ["N", 0.1667, 0.3333, 0.1887], ["N", 0.3333, 0.6667, 0.1887], ["N", 0.3333, 0.1667, 0.1887], ["N", 0.5, 0.5, 0.1887], ["N", 0.6667, 0.8333, 0.1887], ["N", 0.5, 0.0, 0.1887], ["N", 0.6667, 0.3333, 0.1887], ["N", 0.8333, 0.6667, 0.1887], ["N", 0.8333, 0.1667, 0.1887], ["Ga", 0.0, 0.5, 0.2324], ["Ga", 0.1667, 0.8333, 0.2324], ["Ga", 0.0, 0.0, 0.2324], ["Ga", 0.1667, 0.3333, 0.2324], ["Ga", 0.3333, 0.6667, 0.2324], ["Ga", 0.3333, 0.1667, 0.2324], ["Ga", 0.5, 0.5, 0.2324], ["Ga", 0.6667, 0.8333, 0.2324], ["Ga", 0.5, 0.0, 0.2324], ["Ga", 0.6667, 0.3333, 0.2324], ["Ga", 0.8333, 0.6667, 0.2324], ["Ga", 0.8333, 0.1667, 0.2324], ["N", 0.1667, 0.6667, 0.2468], ["N", 0.3333, 1.0, 0.2468], ["N", 0.1667, 0.1667, 0.2468], ["N", 0.3333, 0.5, 0.2468], ["N", 0.5, 0.8333, 0.2468], ["N", 0.5, 0.3333, 0.2468], ["N", 0.6667, 0.6667, 0.2468], ["N", 0.8333, 1.0, 0.2468], ["N", 0.6667, 0.1667, 0.2468], ["N", 0.8333, 0.5, 0.2468], ["N", 0.0, 0.8333, 0.2468], ["N", 1.0, 0.3333, 0.2468], ["H", 0.3333, 1.0, 0.2696], ["H", 0.1667, 0.1667, 0.2696], ["H", 0.3333, 0.5, 0.2696], ["H", 0.5, 0.8333, 0.2696], ["H", 0.6667, 0.6667, 0.2696], ["H", 0.6667, 0.1667, 0.2696], ["H", 0.8333, 0.5, 0.2696], ["H", 0.0, 0.8333, 0.2696], ["H", 1.0, 0.3333, 0.2696], ["Y", 0.651, 0.1304, 0.9307], ["Be", 0.245, 0.1651, 0.739], ["O", 0.5187, 0.6259, 0.8576], ["Y", 0.987, 0.6478, 0.697], ["O", 0.6348, 0.6061, 0.7151], ["O", 0.6552, 0.8493, 0.6685], ["Be", 0.816, 0.2718, 0.8399], ["Be", 0.5678, 0.9517, 0.7312], ["O", 0.2635, 0.8459, 0.8714], ["O", 0.3502, 0.6768, 0.9596], ["O", 0.0596, 0.3793, 0.9137], ["O", 0.469, 0.9662, 0.9597], ["O", 0.8283, 0.8779, 0.7327], ["Y", 0.3213, 0.6402, 0.7478], ["Be", 0.0474, 0.4873, 0.8057], ["Y", 0.2377, 0.9963, 0.9114], ["Be", 0.0273, 0.3641, 0.6812], ["Y", 0.9693, 0.1349, 0.9301], ["O", 0.4973, 0.6648, 0.9128], ["O", 0.165, 0.3225, 0.9596], ["O", 0.0173, 0.6261, 0.8872], ["Be", 0.901, 0.3183, 0.8995], ["Be", 0.5418, 0.1765, 0.8267], ["O", 0.7364, 0.9571, 0.7876], ["O", 0.9765, 0.9744, 0.959], ["O", 0.1169, 0.401, 0.8162], ["O", 0.0584, 0.379, 0.7174], ["O", 0.9441, 0.3688, 0.865], ["O", 0.4392, 0.7247, 0.7882], ["Y", 0.1891, 0.0116, 0.7911], ["O", 0.1329, 0.284, 0.8647], ["O", 0.7249, 0.7223, 0.7737], ["Y", 0.7362, 0.2472, 0.6968], ["O", 0.3983, 0.3821, 0.8811], ["Be", 0.2495, 0.2544, 0.9445], ["O", 0.0672, 0.5339, 0.7693], ["Be", 0.8915, 0.4777, 0.8782], ["O", 0.3634, 0.6786, 0.6655], ["O", 0.5397, 0.3182, 0.8269], ["O", 0.7104, 0.0663, 0.7205], ["Be", 0.4991, 0.8235, 0.6793], ["O", 0.0838, 0.8809, 0.834], ["Be", 0.6561, 0.5724, 0.9401], ["O", 0.2507, 0.03, 0.7399], ["Be", 0.4802, 0.2336, 0.9454], ["O", 0.5145, 0.5261, 0.9582], ["O", 0.8454, 0.4113, 0.7318], ["Y", 0.5082, 0.9416, 0.7999], ["Be", 0.6449, 0.833, 0.9229], ["O", 0.6561, 0.1917, 0.8523], ["Y", 0.8522, 0.7206, 0.8779], ["O", 0.5124, 0.1894, 0.711], ["O", 0.1855, 0.1754, 0.9154], ["O", 0.6197, 0.173, 0.7942], ["Be", 0.7523, 0.7104, 0.7369], ["O", 0.5897, 0.9272, 0.9057], ["Y", 0.421, 0.7647, 0.8787], ["Be", 0.8833, 0.5368, 0.8274], ["Be", 0.1841, 0.1531, 0.6839], ["Be", 0.4887, 0.5419, 0.7004], ["O", 0.6566, 0.5568, 0.9046], ["O", 0.0388, 0.0484, 0.6698], ["Be", 0.2552, 0.9665, 0.85], ["O", 0.6198, 0.288, 0.9609], ["O", 0.8574, 0.3914, 0.8122], ["Be", 0.3428, 0.8155, 0.9557], ["Be", 0.3459, 0.3871, 0.7754], ["O", 0.3737, 0.0314, 0.8201], ["Be", 0.1007, 0.6865, 0.7604], ["Be", 0.2007, 0.3667, 0.7251], ["Be", 0.7821, 0.4848, 0.7496], ["O", 0.9956, 0.0218, 0.8018], ["O", 0.5627, 0.8764, 0.8412], ["O", 0.4852, 0.965, 0.6693], ["Be", 0.8346, 0.6773, 0.7782], ["O", 0.796, 0.511, 0.8573], ["Be", 0.5117, 0.5547, 0.8909], ["Y", 0.3157, 0.4545, 0.8405], ["Be", 0.9662, 0.9196, 0.8282], ["Be", 0.4831, 0.6567, 0.9481], ["Be", 0.7786, 0.8807, 0.7646], ["Be", 0.4834, 0.2399, 0.6814], ["Be", 0.6773, 0.6026, 0.6819], ["O", 0.8801, 0.2039, 0.6696], ["O", 0.8261, 0.8582, 0.8451], ["O", 0.2574, 0.0938, 0.8688], ["O", 0.0408, 0.4936, 0.9623], ["Be", 0.9061, 0.8595, 0.9343], ["O", 0.6635, 0.41, 0.7742], ["Y", 0.9799, 0.6164, 0.9341], ["O", 0.627, 0.3156, 0.6655], ["O", 0.5276, 0.5184, 0.6679], ["Y", 0.6099, 0.725, 0.8144], ["O", 0.8267, 0.158, 0.9605], ["O", 0.8777, 0.1574, 0.8304], ["Be", 0.7216, 0.3287, 0.795], ["O", 0.6296, 0.8012, 0.9579], ["O", 0.4725, 0.8132, 0.7147], ["Y", 0.588, 0.3417, 0.8774], ["O", 0.1686, 0.7174, 0.7285], ["O", 0.1685, 0.3945, 0.6648], ["O", 0.3428, 0.5109, 0.7083], ["Y", 0.4881, 0.1788, 0.7574], ["O", 0.3386, 0.2001, 0.9604], ["O", 0.8117, 0.3904, 0.9084], ["O", 0.8764, 0.6546, 0.8083], ["O", 0.1942, 0.8077, 0.9564], ["Be", 0.1078, 0.4154, 0.8799], ["O", 0.1912, 0.221, 0.7149], ["Y", 0.7501, 0.9979, 0.8678], ["Be", 0.8739, 0.0577, 0.8047], ["O", 0.3298, 0.1793, 0.6693], ["O", 0.4613, 0.4779, 0.7993], ["Be", 0.2913, 0.5308, 0.678], ["O", 0.1529, 0.8191, 0.6718], ["O", 0.1241, 0.7978, 0.7826], ["O", 0.3248, 0.2381, 0.7696], ["O", 0.8076, 0.6476, 0.9561], ["O", 0.8056, 0.8833, 0.9109], ["O", 0.4759, 0.1725, 0.9142], ["Be", 0.5552, 0.4115, 0.8013], ["Be", 0.9941, 0.4303, 0.7417], ["Be", 0.1085, 0.4216, 0.9458], ["O", 0.0644, 0.6203, 0.8294], ["Y", 0.837, 0.9979, 0.6945], ["Y", 0.3252, 0.9236, 0.7065], ["O", 0.8281, 0.1578, 0.9011], ["O", 0.0043, 0.8272, 0.915], ["O", 0.8236, 0.6614, 0.6695], ["Be", 0.0479, 0.7412, 0.8137], ["O", 0.8626, 0.6452, 0.7447], ["O", 0.4654, 0.9717, 0.7522], ["Be", 0.031, 0.282, 0.8384], ["Be", 0.1384, 0.6662, 0.863], ["Be", 0.2476, 0.2316, 0.8819], ["O", 0.2227, 0.5696, 0.8693], ["O", 0.9742, 0.4751, 0.6701], ["O", 0.2554, 0.4234, 0.7579]]}, "definitions": "The barrier for holes is the channel's valence edge less the insulator's, and that for electrons is the insulator's conduction edge less the channel's. By our own rule, the glass's valence edge passes over one filled level for every 20 anions, which in oxides usually puts it 0.2 to 0.7 eV under the highest, and with nitrogen can put it further. Its conduction edge passes over up to as many empty levels that are spread over fewer than ten atoms.", "run_times": ["r²SCAN and HSE06 on the channel's crystal (4 atoms): 11 s on 16 vCPUs (Intel Xeon).", "melt, quench and vibrations of the glass with PET-MAD, 6 runs (129 atoms): 2,192 to 3,341 s each on 4 vCPUs (AMD EPYC).", "r²SCAN relaxation of the glass in the DFT code, 6 runs (129 atoms): 73 to 225 s each on 16 vCPUs (AMD EPYC, Intel Xeon).", "levels of the glass in the DFT code, once with HSE06 and twice with dielectric-dependent PBE0, 6 runs (129 atoms): 179 to 435 s each on 16 vCPUs (AMD EPYC, Intel Xeon).", "melt and quench of the insulator on the channel with PET-MAD, 10 runs (306 atoms): 1,515 to 4,765 s each on 16 vCPUs (AMD EPYC).", "r²SCAN relaxation of the stack in the DFT code, 10 runs (396 atoms): 305 to 445 s each on 16 vCPUs (AMD EPYC)."]}